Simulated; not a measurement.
{"film": "amorphous In–Zn oxide (In:Zn = 2:1)", "defect": "one added H", "method": "Plane-wave PAW DFT in VASP 6.6.1, with the potentials In_d, Ga_d_GW, Zn, O and H, at 450 eV, in a periodic amorphous cell of about 72 metal atoms, made self-consistent at the one k-point (¼, ¼, ¼). Each run begins with a rough one in PBEsol, which in a charged cell gives a BRMIX warning, as it starts from neutral atoms. Every run is a single point at a structure that r²SCAN relaxed in our DFT code, in a cell that a learned potential had quenched. A defect's structure is a minimum from a search about one site. It needn't be the lowest there, nor its charge the stable one. The cell has one defect for about 100 O, and a uniform background cancels any charge. Its O are matched to the perfect film's by the least movement, which also names any vacant site, and a distance from the defect is from the nearest of that site and its H. r²SCAN and LAK are meta-GGAs, and HSE06 is a screened hybrid. A shift is a core electron's binding energy, as XPS sees it, less its element's mean in the perfect cell. An initial-state shift has no hole, and is that of the depth of r²SCAN's 1s level, for the metals too. A shift with the hole comes from the cost in total energy of taking an electron from one atom's O 1s, In 3d, Ga 2p or Zn 2p shell and out of the cell, while the valence electrons relax, without spin, and the atoms and the other core electrons are held. That cost less the 1s level's depth is set against its mean over eight O, or two atoms of that metal, drawn at random from the perfect cell, and the difference is added to the initial-state shift. A defect's cell is aligned with the perfect one on the levels of the half of the atoms that lie furthest from the defect. The atoms described are any hydroxyl's O, the nearest metal to any H on metal and, where electrons are trapped, the nearby metal or pair of metals whose spheres gain most s electrons in r²SCAN. Beside an H, those must also match the metals that hold the electrons in our DFT code. If that leaves no O or no metal, the most changed one is added, which is that within 4 Å whose 1s level the defect moves most, up or down. In, Ga and Zn count as bonded to O within 2.65, 2.35 and 2.5 Å, and to H within 2.45, 2.2 and 2.25, and H to O within 1.3.", "film's_making": "The film is modelled by 8 cubic, periodic and stoichiometric cells of 168 atoms, with no surface and no hydrogen of their own. A learned potential cooled each from a melt, at 30 K/ps from 1,900 to 700 K, at no pressure. Most compositions were cooled more slowly, but those like this one then tend to crystallise. r²SCAN relaxed the cells to zero pressure, though a cube keeps a shear stress of about 1 GPa, and aged them: it put a vacancy (neutral, and +2) or a proton at each O, or a hydride beside each metal atom, relaxed, undid that and relaxed again, and kept any form that was over 0.04 eV lower with no O–O or metal–metal bond. A wider search can still find lower ones. A sputtered or ALD film isn't made so, and its structure may differ.", "known_errors": "An initial-state shift can have the wrong sign beside a defect: in our first 450 or so defects, r²SCAN's hole added 0.4 to 1.0 eV at a hydroxyl, and took 0.3 to 1.0 eV from a metal with trapped electrons, 0.2 ± 0.1 from a hydride's metal and 0.1 ± 0.2 from an O beside a vacancy. Beside a charged defect that was alone, with no free carriers, the shifts would be roughly 0.2 eV higher for each positive charge and lower for each negative one, which can be 100% of them, and that isn't added. The few drawn atoms leave the zero of the shifts with a hole unsure by about 0.04 eV, or 8% of a shift of 0.5 eV. In five defects' cells, a cutoff of 600 eV or four k-points moved r²SCAN's shifts by at most 0.01 eV, or 2% of their mean size. Between gases, such shifts were within about 5% of those of PySCF with all electrons, though each metal had only two or three gases. No larger cell was tried, and no second code has repeated a film.", "lab_check": "Against hydroxyls' measured O 1s shifts in eight crystalline hydroxides and oxyhydroxides, r²SCAN's were 14% (0.16 eV) off on average, mostly too small, which passes our bar of 25%. LAK's and HSE06's were 12% off. In amorphous InGaZnO₄, ZnGa₂O₄ and ZnAl₂O₄, seven separations of O 1s from a metal's line, less the same in that metal's own oxide, were 92% (0.23 eV) off in r²SCAN, which misses that bar, though the sources themselves scatter by 0.1 to 0.3 eV. The shifts of metal–metal bonds in GaSe and InSe had the right sign and were 33% too small, but are too few for a test. No shift at a vacancy or a hydride was checked.", "series": "XPS shifts: added H atoms in amorphous In–Zn oxide (In:Zn = 2:1)", "cell": {"name": "cell 7, site 147", "atoms_with_no_defect": "In48 Zn24 O96", "side_Å": 13.01, "film's_density_g/cm³": 6.48}, "charge": "+1", "hydrogen_is": "a hydroxyl", "atoms_within_4_Å_of_the_defect_or_described_below,_by_their_numbers_in_this_cell,_xyz_in_Å": "H 168: 0.00 0.00 0.00; O 147: -0.79 -0.61 0.02; O 89: 1.56 0.70 0.33; Zn 63: 0.77 0.55 2.05; O 132: 0.32 0.70 -2.27; In 8: -0.51 -1.30 -2.14; In 11: 0.00 -2.44 1.05; In 9: -2.55 0.19 1.13; O 107: -1.19 0.72 2.59; In 21: 1.66 2.15 -1.25; O 126: 0.67 -1.31 2.67; O 157: 0.17 -2.95 -0.93; O 100: -2.57 1.78 -0.20; In 44: -1.60 1.74 -2.09; O 125: -0.24 3.13 -1.18; O 163: -2.27 -0.24 -2.55; O 140: 3.08 -1.83 0.43; In 1: 3.56 0.24 0.72; O 74: -1.98 -2.51 1.83; O 164: 1.50 -1.78 -2.98; O 80: 1.22 2.22 2.93; In 13: 2.46 -2.70 -1.36", "atoms": [{"line": "O 1s of atom 147", "is": "a hydroxyl's O", "neighbours_(and_how_many_O_each_metal_has)": "In at 2.23 Å (5 O), In at 2.25 Å (5 O), In at 2.29 Å (6 O); H at 0.993 Å", "from_the_defect_Å": 0.99, "in_the_perfect_film": "In at 2.11 Å (5 O), In at 2.14 Å (5 O), In at 2.16 Å (6 O), Zn at 2.39 Å (5 O)", "moved_from_there_Å": 0.18, "initial-state_shift_in_r²SCAN_eV": 0.64, "of_which_the_change_from_the_perfect_film_eV": 1.33, "shift_with_the_hole_eV": {"r²SCAN": 1.34, "LAK": 1.47, "HSE06": 1.35}}, {"line": "In 3d of atom 9", "is": "the most changed metal within 4 Å", "neighbours": "O at 2.07, 2.07, 2.08, 2.13 and 2.23 Å; nearest metal Zn at 3.25 Å", "from_the_defect_Å": 2.8, "in_the_perfect_film": "O at 2.08, 2.08, 2.09, 2.11 and 2.15 Å; nearest metal Zn at 3.16 Å", "moved_from_there_Å": 0.07, "initial-state_shift_in_r²SCAN_eV": -0.18, "of_which_the_change_from_the_perfect_film_eV": 0.39, "shift_with_the_hole_eV": {"r²SCAN": -0.1, "LAK": -0.12, "HSE06": -0.07}}], "other_atoms_within_4_Å": {"columns": "the atom (and its neighbours), its distance from the defect in Å, its initial-state shift in r²SCAN, and the change in that from the perfect film, in eV", "rows": ["O 89 (In2Zn) 1.74 -0.32 0.37", "Zn 63 (4 O, was 5 O) 2.26 0.10 0.36", "O 132 (In4) 2.40 -0.13 0.09", "In 8 (6 O) 2.56 0.05 0.22", "In 11 (5 O) 2.66 0.02 0.38", "O 107 (In2Zn2) 2.94 0.30 0.16", "In 21 (5 O) 2.99 -0.12 0.14", "O 126 (In2Zn2) 3.05 0.15 0.23", "O 157 (In4) 3.10 0.07 0.16", "O 100 (In3) 3.13 -0.04 0.06", "In 44 (5 O) 3.16 0.08 0.07", "O 125 (In3) 3.35 -0.07 -0.02", "O 163 (In4) 3.43 0.05 0.13", "O 140 (In3) 3.61 0.21 0.13", "In 1 (5 O) 3.64 0.29 0.28", "O 74 (In3) 3.68 0.24 0.23", "O 164 (In3Zn) 3.78 0.31 0.08", "O 80 (In2Zn2) 3.87 0.21 0.30", "In 13 (5 O) 3.90 0.23 0.08"]}, "initial-state_shifts_in_r²SCAN_of_the_cell's_95_O_other_than_a_hydroxyl's": {"mean_change_from_the_perfect_film_of_the_12_within_4_Å_eV": 0.16, "greatest_eV": {"here": 0.91, "at_the_same_sites_in_the_perfect_film": 0.89}, "number_over_+0.8_eV": {"here": 1, "at_the_same_sites_in_the_perfect_film": 1}}, "rough_addition_to_the_shifts_beside_the_defect_if_it_were_alone,_with_no_background_or_free_carriers,_as_a_point_charge_in_the_film's_calculated_static_permittivity_eV": 0.18, "mean_seconds_for_one_hole_on_16_vCPUs,_with_the_last_two_starting_from_r²SCAN's_orbitals": {"the start in PBEsol": 254, "r²SCAN": 492, "LAK": 578, "HSE06": 2384}, "run_times": ["r²SCAN ground state, with core levels and field gradients, in VASP, 2 runs (168 to 169 atoms): 639 to 933 s each on 16 vCPUs (AMD EPYC).", "single points with a core hole in r²SCAN, then LAK, then HSE06, in VASP, 2 runs (169 atoms): 3,494 to 3,926 s each on 16 vCPUs (AMD EPYC).", "LAK ground state, with core levels and field gradients, in VASP (169 atoms): 1,034 s on 16 vCPUs (Intel Xeon).", "HSE06 ground state, with core levels and field gradients, in VASP (169 atoms): 2,691 s on 16 vCPUs (AMD EPYC)."]}